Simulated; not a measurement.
{"formula": "Rb4LiPu3O12", "space_group": "I4/m", "property": "magnetic ground state among collinear orders", "method": {"name": "r²SCAN+U (U = 1 eV on Pu)", "program": "dft", "known_error": "Our tests don't give its error for the magnetic order of a compound of Np or Pu, and it can choose the wrong order, or give one to a crystal that really has none."}, "notes": ["The moments are spins alone, and a site's is that within a sphere whose radius is about 0.4 of its atom's shortest bond.", "A label such as Pu2 counts that element's sites, in the structure's order.", "The values with spin–orbit coupling rest on a further run, with no atom moved and the spins started along c. All the others leave it out. A small change in an actinide's spin doesn't show that the coupling matters little.", "The moments on plutonium are the spins alone, without the orbital moment, which opposes the spin and is usually as large or larger. The real moments on plutonium, and their order, may be quite different, or they may vanish.", "With spin–orbit coupling a gap in r²SCAN+U is usually too narrow, so it needn't be nearer the real one than the gap without.", "With a U, an order of the f orbitals can distort a crystal far more than it really does."], "caution": "Some of these results are doubtful; see the notes after them.", "values": {"magnetic_order": "ferrimagnetic", "kind_of_order_is_decided_in_this_method": true, "net_moment_μB_per_formula_unit": 3.0, "magnetisation_T": 0.11, "site_moments_μB": {"Pu2": 1.85, "Pu1": -1.1, "O4": 0.04, "O1": -0.08, "O3": -0.11, "O2": 0.06}, "with_spin_orbit": {"sizes_of_spin_moments_μB": {"Pu": {"from": 1.03, "to": 1.68}}, "net_spin_moment_μB_per_formula_unit": 2.75}, "without_it_on_the_same_k_points": {"sizes_of_spin_moments_μB": {"Pu": {"from": 1.1, "to": 1.85}}, "net_spin_moment_μB_per_formula_unit": 3.0}, "list_of_orders": [{"order": "the ground state's order (spins opposed in none of the Pu2–Pu2 pairs at 4.29 Å and all of the Pu1–Pu2 pairs at 4.30 Å)", "energy_meV_per_magnetic_atom": -0.3}, {"order": "parallel spins", "energy_meV_per_magnetic_atom": 0}, {"order": "spins opposed in none of the Pu2–Pu2 pairs at 4.29 Å and half of the Pu1–Pu2 pairs at 4.30 Å", "energy_meV_per_magnetic_atom": 0.3}, {"order": "spins opposed in all of the Pu2–Pu2 pairs at 4.29 Å and all of the Pu1–Pu2 pairs at 4.30 Å", "energy_meV_per_magnetic_atom": 6.4}]}, "structure": {"cell": {"a": 8.6, "c": 8.584}, "sites": [["Rb", "8f", 0.25, 0.25, 0.25], ["Li", "2a", 0, 0, 0], ["Pu", "2b", 0, 0, 0.5], ["Pu", "4c", 0, 0.5, 0], ["O", "4d", 0, 0.5, 0.25], ["O", "4e", 0, 0, 0.281], ["O", "8h", 0.002, 0.2844, 0], ["O", "8h", 0.2592, 0.4978, 0]], "relaxed_in": "r²SCAN+U (U = 1 eV on Pu)", "starting_structure": "a calculated one from the Alexandria database"}, "ground_state": {"method": "r²SCAN+U", "program": "dft", "energy_above_hull_meV_per_atom": 7}, "notes_on_the_results": {"notes": ["By their coarse meshes of k-points, the list's energies can be several meV off.", "The crystal's structure is within 0.1 Å of space group I4/mmm.", "The crystal's relaxation began in space group Im-3m with 20 atoms in the primitive cell, and didn't keep that symmetry.", "Spins are opposed in all of the Pu1–Pu2 pairs at 4.30 Å and in all at 6.08 Å. The pairs that O bridges at over 140° are Pu–O–Pu at 4.30 Å (179 to 180°), 2/3 opposed.", "This is the lowest state found from nine collinear starts. The list's distances and energies, per Pu, are from rougher runs with fewer k-points, on the structure relaxed from parallel spins. With the two compared states relaxed and with the full k-points, this state lies 1.0 meV per Pu below parallel spins. The list leaves out further states, from +3.5 up.", "The electrons with a U may settle in several states, and this is the lowest that a search found in this cell. The orbitals with a U have less symmetry than the starting structure, and the atoms were free to follow. A run that starts from free atoms' orbitals, with high parallel spins, ends instead in a metal. That lies 7 meV per atom above the lowest state that a search of the orbitals finds, with both on a starting guess that a learned potential had relaxed and DFT hadn't."]}}